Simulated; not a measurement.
{"formula": "SrMg(SO4)2", "space_group": "R-3", "property": "elastic stiffness", "method": {"name": "r²SCAN, from the stresses under strains of about 1% with the atoms relaxed, at 0 K", "program": "dft", "known_error": "In our tests of r²SCAN on semiconductors and insulators without moments, the bulk modulus was typically 6% from the measured one (167 crystals), and the shear modulus 4%, mostly too high (57)."}, "notes": ["The constants are the independent ones, in Voigt's notation, with x along a and y in the plane of a and b.", "The first three moduli are a polycrystal's, as Hill's means of Reuss's and Voigt's bounds, and they give the sound speeds and the Debye temperature. The hydrostatic bulk modulus is a single crystal's, in the limit of zero pressure. The minimum conductivity is Cahill's estimate of what vibrations alone would carry in the same solid fully disordered, at high temperature, and isn't the crystal's.", "An elastically stable crystal can still have unstable vibrations.", "The remaining notes are on the crystal's structure and ground state.", "The gap in r²SCAN is typically 20 to 30% too narrow, by our tests."], "structure": {"cell": {"a": 4.794, "c": 21.244}, "sites": [["Sr", "3a", 0, 0, 0], ["Mg", "3b", 0, 0, 0.5], ["S", "6c", 0, 0, 0.2467], ["O", "6c", 0, 0, 0.3166], ["O", "18f", 0.0113, 0.2988, 0.2255]], "relaxed_in": "r²SCAN", "starting_structure": "a calculated one from the Alexandria database"}, "values": {"bulk_modulus_GPa": 63.9, "shear_modulus_GPa": 41.4, "young_modulus_GPa": 102, "poisson_ratio": 0.23, "elastically_stable": true, "elastic_constants_GPa": {"C11": 134, "C12": 39.6, "C13": 39.5, "C33": 83.7, "C44": 45.1, "C14": 10.1, "C15": 1.1}, "density_g_per_cm3": 3.58, "hydrostatic_bulk_modulus_GPa": 62.3, "bulk_modulus_bounds_GPa": [62.3, 65.5], "shear_modulus_bounds_GPa": [39.9, 43.0], "universal_anisotropy_index": 0.45, "bulk_over_shear_modulus": 1.54, "young_moduli_along_x_y_z_GPa": [108, 108, 65.7], "linear_compressibilities_along_x_y_z_per_TPa": [3.87, 3.87, 8.29], "longitudinal_sound_speed_km_per_s": 5.77, "transverse_sound_speed_km_per_s": 3.4, "mean_sound_speed_km_per_s": 3.77, "debye_temperature_K": 494, "minimum_lattice_thermal_conductivity_W_per_m_K": 1.4}, "ground_state": {"method": "r²SCAN", "program": "dft", "energy_above_hull_meV_per_atom": 20, "magnetic_order": "none"}, "run_times": {"this_property": ["r²SCAN relaxation in a fixed cell for the elastic constants, 5 runs (12 atoms, 196 k-points): from 6 s (2 steps) to 17 s (5 steps) on 16 vCPUs (AMD EPYC), summing to 70 s."]}}